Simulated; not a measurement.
{"formula": "Zr2SeS3", "space_group": "C2/m", "property": "electronic permittivity and Born charges", "method": {"name": "HSE06 perturbation theory, with the ions held, on the structure from r²SCAN+rVV10", "program": "dft", "known_error": "In our tests of HSE06 on 19 crystals without moments, the electronic permittivity was typically 2% from the measured one, and at worst 35% too low."}, "notes": ["The indices and the reflectance, at normal incidence, hold well below the gap and above the vibrations, and the polarisability is by Clausius and Mossotti's relation. A single permittivity is a mean over directions, and the single index and the reflectance follow from the mean electronic permittivity. The principal indices are listed lowest first, and the birefringence is their spread.", "Tensors have x along a and y in the plane of a and b, and a Born tensor is that of the atom at its site's listed position, with a row for each direction of the field. An element's sites are numbered in the structure's order.", "The structure's stability wasn't tested in HSE06."], "caution": "Some of these results are doubtful; see the notes after them.", "structure": {"cell": {"a": 16.075, "b": 3.707, "c": 12.832, "beta": 130.54}, "sites": [["Zr", "4i", 0.2457, 0, 0.1206], ["Zr", "4i", 0.2528, 0, 0.626], ["Se", "4i", 0.1209, 0, 0.6865], ["S", "4i", 0.1314, 0, 0.1949], ["S", "4i", 0.3677, 0, 0.0549], ["S", "4i", 0.3662, 0, 0.5518]], "relaxed_in": "r²SCAN+rVV10", "starting_structure": "a calculated one from the Alexandria database"}, "values": {"electronic_permittivity": 7.59, "refractive_index": 2.75, "principal_refractive_indices": [2.148, 2.999, 3.025], "birefringence": 0.877, "reflectance_below_the_gap": 0.218, "electronic_polarisability_Å3_per_formula_unit": 23.8, "electronic_permittivity_tensor": [[6.48, 0, -2.16], [0, 9.15, 0], [-2.16, 0, 7.13]], "born_charges_e": [{"site": "Zr1", "mean": 5.13, "tensor": [[3.69, 0, -2.3], [0, 6.94, 0], [-2.37, 0, 4.76]]}, {"site": "Zr2", "mean": 5.09, "tensor": [[4.19, 0, -2.48], [0, 6.52, 0], [-2.39, 0, 4.56]]}, {"site": "Se", "mean": -2.39, "tensor": [[-1.81, 0, 1.13], [0, -3.22, 0], [1.13, 0, -2.14]]}, {"site": "S1", "mean": -2.54, "tensor": [[-2.02, 0, 1.2], [0, -3.3, 0], [1.15, 0, -2.32]]}, {"site": "S2", "mean": -2.68, "tensor": [[-1.93, 0, 1.15], [0, -3.62, 0], [1.28, 0, -2.49]]}, {"site": "S3", "mean": -2.61, "tensor": [[-2.12, 0, 1.3], [0, -3.33, 0], [1.21, 0, -2.37]]}]}, "ground_state": {"method": "r²SCAN+rVV10", "program": "dft", "energy_above_hull_meV_per_atom": 10, "magnetic_order": "none"}, "notes_on_the_results": {"notes": ["Those differ slightly, which adds to the error of any difference between the runs, and can by itself fail a check.", "The field's first k-mesh was too coarse, so HSE06's response is from a finer one.", "Light that passes straight through the layers has indices of 2.999 and 3.025, which differ by 0.027.", "Where the gap without exact exchange is narrow or closed, as it is here, HSE06's electronic permittivity can be far off.", "The remaining notes are on the crystal's structure and ground state.", "At its size, the gap in r²SCAN+rVV10 is typically 20 to 40% too narrow, by our tests, and can be under half the real one."]}, "run_times": {"this_property": ["HSE06 single point (12 atoms, 36 k-points): 15 s on 16 vCPUs (AMD EPYC).", "HSE06 DFPT permittivity and Born charges with their ground state (12 atoms, 36 k-points): 18 min on 32 vCPUs (AMD EPYC).", "r²SCAN DFPT permittivity and Born charges with their ground state (12 atoms, 36 k-points): 85 s on 16 vCPUs (AMD EPYC).", "r²SCAN DFPT permittivity and Born charges with their ground state (12 atoms, 80 k-points, 320-point k-mesh for the density and further k-points of its own for the field's response): 96 s on 16 vCPUs (AMD EPYC).", "HSE06 DFPT permittivity and Born charges with their ground state (12 atoms, 135 k-points, further k-points of its own for the field's response): 7.7 min on 32 vCPUs (AMD EPYC).", "Together these used 15 vCPU-hours."]}}